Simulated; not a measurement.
{"formula": "AgSbTe", "space_group": "C2/m", "property": "orbital make-up of the electronic states", "method": {"name": "r²SCAN+rVV10, with Löwdin's projections of the states", "program": "our DFT code", "known_error": "In our tests on 61 crystals, our DFT code and VASP agreed within 0.05 eV on a centre and 1 point on a share nine times in ten, but another choice of orbitals often changes a share by 10 to 60% of itself, and typically moves a centre by 0.1 eV, or by 0.3 for an early metal's d and 0.7 for a metal's p."}, "notes": ["Our DFT code projects the states on free atoms' orbitals, made orthogonal by Löwdin's method, and our own script averages over energy, so counts and shares are approximate.", "A shell's centre is the mean energy of the middle 80% of its filled states, over all its element's atoms, and its marks are the means around their 10% and 90% points. Its count includes its share of the bonds, so a formally empty shell has one too.", "Energies are from the Fermi level, and states are counted down to −12 eV, or −17 for Sb 5s, Sb 5p, Te 5s and Te 5p. A shell may have gaps between its marks, so its centre is a mean and needn't be a level. Weight in a distant band can pull a mark far out, and the centre too.", "Densities of states are of both spins, and are converged to about 5%, except beside narrow peaks and in dips. Those at the Fermi level are averaged over about 0.1 eV, so beside a steep edge they take in its tail.", "The rest of the states lies in shells that aren't named, such as most elements' outer s, or in no orbital, as between the atoms. Most metals' empty p shells aren't projected on, so their neighbours' counts and shares take in part of that weight.", "These states are calculated without spin–orbit coupling, which would split Sb 5p and Te 5p."], "structure": {"cell": {"a": 7.79, "b": 4.579, "c": 9.373, "beta": 89.98}, "sites": [["Ag", "4i", 0.1852, 0, 0.0618], ["Sb", "4i", 0.1776, 0, 0.5801], ["Te", "4i", 0.4301, 0, 0.8048]], "relaxed_in": "r²SCAN+rVV10", "starting_structure": "a calculated one from the Alexandria database"}, "values": {"filled_shells": {"Ag 4d": {"electrons_per_atom": 9.9, "centre_eV": -4.51, "lower_mark_eV": -5.6, "upper_mark_eV": -3.2}, "Sb 5s": {"electrons_per_atom": 1.8, "centre_eV": -9.17, "lower_mark_eV": -12.0, "upper_mark_eV": -3.8}, "Sb 5p": {"electrons_per_atom": 3.1, "centre_eV": -3.2, "lower_mark_eV": null, "upper_mark_eV": -1.0}, "Te 5s": {"electrons_per_atom": 1.9, "centre_eV": -11.55, "lower_mark_eV": -12.4, "upper_mark_eV": -6.6}, "Te 5p": {"electrons_per_atom": 4.5, "centre_eV": -3.04, "lower_mark_eV": -5.8, "upper_mark_eV": -0.8}}, "states_at_the_fermi_level_per_eV_per_atom": 0.21, "mean_states_per_eV_per_atom_in_ranges_from_the_fermi_level": {"−1.5 to 0 eV": 0.45, "−0.3 to 0 eV": 0.35, "0 to 0.3 eV": 0.1, "0 to 1.5 eV": 0.28}, "shares_at_the_fermi_level_percent": {"Te 5p": 51, "Sb 5p": 26, "Ag 4d": 11, "Sb 5s": 4, "Te 5s": 1, "the rest": 6}, "states_at_the_fermi_level_per_eV_per_atom_of_its_element": {"Ag 4d": 0.07, "Sb 5s": 0.027, "Sb 5p": 0.17, "Te 5s": 0.007, "Te 5p": 0.33}}, "ground_state": {"method": "r²SCAN+rVV10", "program": "our DFT code", "energy_above_hull_meV_per_atom": 50, "magnetic_order": "none"}, "notes_on_the_results": {"notes": ["Part of Sb 5p lies far down, among the s bands, which pull its lower mark down to −8.1 eV, so that isn't given as a value.", "Within 1.5 eV of the Fermi level the density of states, per eV and atom and averaged over about 0.1 eV, is highest (0.71) at the lower end of that range. Within 1.5 eV of the Fermi level it is lowest (0.085) at +0.20 eV."]}, "run_times": {"this_property": ["Our DFT code, r²SCAN+rVV10 single point with density of states (6 atoms, 324 k-points, 2,023-point k-mesh for the density of states): 31 s on 16 vCPUs (AMD EPYC)."]}}